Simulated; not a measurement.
{"formula": "SrAg3Ga2", "space_group": "C2/m", "property": "orbital make-up of the electronic states", "method": {"name": "r²SCAN, with Löwdin's projections of the states", "program": "our DFT code", "known_error": "In our tests on 61 crystals, our DFT code and VASP agreed within 0.05 eV on a centre and 1 point on a share nine times in ten, but another choice of orbitals often changes a share by 10 to 60% of itself, and typically moves a centre by 0.1 eV, or by 0.3 for an early metal's d and 0.7 for a metal's p."}, "notes": ["Our DFT code projects the states on free atoms' orbitals, made orthogonal by Löwdin's method, and our own script averages over energy, so counts and shares are approximate.", "A shell's centre is the mean energy of the middle 80% of its filled states, over all its element's atoms, and its marks are the means around their 10% and 90% points. Its count includes its share of the bonds, so a formally empty shell has one too.", "Energies are from the Fermi level, and states are counted down to −12 eV, or −17 for Ga 4s and Ga 4p. A shell may have gaps between its marks, so its centre is a mean and needn't be a level. Weight in a distant band can pull a mark far out, and the centre too.", "Densities of states are of both spins, and are converged to about 5%, except beside narrow peaks and in dips. Those at the Fermi level are averaged over about 0.1 eV, so beside a steep edge they take in its tail.", "The rest of the states lies in shells that aren't named, such as most elements' outer s, or in no orbital, as between the atoms. Most metals' empty p shells aren't projected on, so their neighbours' counts and shares take in part of that weight.", "The empty d shell of Sr is projected on for the shares, and not for the counts.", "The d shell of Sr is wide enough to take in part of the neighbours' states, so its weight at the Fermi level can be too high."], "values": {"filled_shells": {"Ag 4d": {"electrons_per_atom": 9.8, "centre_eV": -5.06, "lower_mark_eV": -6.1, "upper_mark_eV": -4.1}, "Ga 4s": {"electrons_per_atom": 1.5, "centre_eV": -6.39, "lower_mark_eV": -8.4, "upper_mark_eV": -1.7}, "Ga 4p": {"electrons_per_atom": 2.7, "centre_eV": -2.38, "lower_mark_eV": -6.0, "upper_mark_eV": -0.3}}, "states_at_the_fermi_level_per_eV_per_atom": 0.42, "mean_states_per_eV_per_atom_in_ranges_from_the_fermi_level": {"−1.5 to 0 eV": 0.4, "−0.3 to 0 eV": 0.43, "0 to 0.3 eV": 0.43, "0 to 1.5 eV": 0.38}, "shares_at_the_fermi_level_percent": {"Ga 4p": 55, "Sr 4d": 20, "Ag 4d": 8, "Ga 4s": 3, "the rest": 13}, "states_at_the_fermi_level_per_eV_per_atom_of_its_element": {"Sr 4d": 0.51, "Ag 4d": 0.069, "Ga 4s": 0.044, "Ga 4p": 0.71}}, "structure": {"cell": {"a": 16.536, "b": 4.379, "c": 7.873, "beta": 115.69}, "sites": [["Sr", "4i", 0.1524, 0, 0.0707], ["Ag", "4i", 0.0343, 0, 0.3628], ["Ag", "4i", 0.3175, 0, 0.5599], ["Ag", "4i", 0.4062, 0, 0.3255], ["Ga", "4i", 0.1893, 0, 0.6735], ["Ga", "4i", 0.4826, 0, 0.8308]], "relaxed_in": "r²SCAN", "starting_structure": "a calculated one from the Alexandria database"}, "ground_state": {"method": "r²SCAN", "program": "our DFT code", "energy_above_hull_meV_per_atom": 61, "magnetic_order": "none"}, "notes_on_the_results": {"notes": ["Within 1.5 eV of the Fermi level the density of states, per eV and atom and averaged over about 0.1 eV, is highest (0.45) at −0.80 eV. Within 1.5 eV of the Fermi level it is lowest (0.21) at +1.45 eV."]}, "run_times": {"this_property": ["Our DFT code, r²SCAN single point with density of states, 2 runs (12 atoms, 405 k-points, 2,560-point k-mesh for the density of states): 3.1 to 3.2 min each on 16 vCPUs (Intel Xeon).", "Of these, the runs added for the analysis of the shells (methods run: r²SCAN) used 49 vCPU-minutes.", "Of these, the runs added for the analysis of the Fermi level (methods run: r²SCAN) used 52 vCPU-minutes.", "A calculation may also rest on runs that weren't added for it."]}}